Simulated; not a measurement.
{"formula": "CoPt15Zn4", "space_group": "P4/mmm", "property": "orbital make-up of the electronic states", "method": {"name": "r²SCAN, with Löwdin's projections of the states", "program": "our DFT code", "known_error": "In our tests on 61 crystals, our DFT code and VASP agreed within 0.05 eV on a centre and 1 point on a share nine times in ten, but another choice of orbitals often changes a share by 10 to 60% of itself, and typically moves a centre by 0.1 eV, or by 0.3 for an early metal's d and 0.7 for a metal's p."}, "notes": ["Our DFT code projects the states on free atoms' orbitals, made orthogonal by Löwdin's method, and our own script averages over energy, so counts and shares are approximate.", "A shell's centre is the mean energy of the middle 80% of its filled states, over all its element's atoms, and its marks are the means around their 10% and 90% points. Its count includes its share of the bonds, so a formally empty shell has one too.", "In our tests against measurement (in arXiv:1505.05245 and arXiv:2007.11150), r²SCAN put the d states of Zn and Cd 1.6 to 3.2 eV too high.", "Energies are from the Fermi level, and states are counted down to −12 eV, or −17 for Zn 3d. A shell may have gaps between its marks, so its centre is a mean and needn't be a level. Weight in a distant band can pull a mark far out, and the centre too.", "Densities of states are of both spins, and are converged to about 5%, except beside narrow peaks and in dips. Those at the Fermi level are averaged over about 0.1 eV, so beside a steep edge they take in its tail.", "The rest of the states lies in shells that aren't named, such as most elements' outer s, or in no orbital, as between the atoms. Most metals' empty p shells aren't projected on, so their neighbours' counts and shares take in part of that weight.", "These states are calculated without spin–orbit coupling, which would split Pt 5d.", "The remaining notes are on the crystal's structure and ground state.", "r²SCAN puts the magnetic metals Cr, Fe and Co too low in energy beside many of their compounds, so one that has been made can seem unstable, most of all where that element is among its competing phases.", "r²SCAN can give a metal moments that are too large, or that the real one lacks, and can choose the wrong order."], "structure": {"cell": {"a": 3.886, "c": 19.477}, "sites": [["Co", "1a", 0, 0, 0], ["Pt", "1c", 0.5, 0.5, 0], ["Pt", "2e", 0, 0.5, 0.5], ["Pt", "2h", 0.5, 0.5, 0.1987], ["Pt", "2h", 0.5, 0.5, 0.3995], ["Pt", "4i", 0, 0.5, 0.0983], ["Pt", "4i", 0, 0.5, 0.2993], ["Zn", "2g", 0, 0, 0.2], ["Zn", "2g", 0, 0, 0.3997]], "relaxed_in": "r²SCAN", "starting_structure": "a calculated one from the Alexandria database"}, "values": {"filled_shells": {"Co 3d": {"electrons_per_atom": 7.5, "centre_eV": -2.94, "lower_mark_eV": -5.3, "upper_mark_eV": -0.7}, "Pt 5d": {"electrons_per_atom": 9.0, "centre_eV": -3.42, "lower_mark_eV": -6.1, "upper_mark_eV": -1.0}, "Zn 3d": {"electrons_per_atom": 10.0, "centre_eV": -7.14, "lower_mark_eV": -7.5, "upper_mark_eV": -5.8}}, "states_at_the_fermi_level_per_eV_per_atom": 0.83, "mean_states_per_eV_per_atom_in_ranges_from_the_fermi_level": {"−1.5 to 0 eV": 0.97, "−0.3 to 0 eV": 0.76, "0 to 0.3 eV": 0.81, "0 to 1.5 eV": 0.45}, "shares_at_the_fermi_level_percent": {"Pt 5d": 78, "Co 3d": 4, "the rest": 18}, "states_at_the_fermi_level_per_eV_per_atom_of_its_element": {"Co 3d": 0.72, "Pt 5d": 0.86, "Zn 3d": 0.017}}, "ground_state": {"method": "r²SCAN", "program": "our DFT code", "energy_above_hull_meV_per_atom": 1, "magnetic_order": "antiferromagnetic"}, "notes_on_the_results": {"notes": ["Within 1.5 eV of the Fermi level the density of states, per eV and atom and averaged over about 0.1 eV, is highest (1.60) at the lower end of that range. Within 1.5 eV of the Fermi level it is lowest (0.11) at the upper end of that range."]}, "run_times": {"this_property": ["Our DFT code, r²SCAN single point with density of states (40 atoms, 7×7×7 k-mesh, 12×12×12 k-mesh for the density of states, spin-polarised): 27 min on 16 vCPUs (Intel Xeon)."]}}